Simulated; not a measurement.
{"formula": "Ba4Ge3S9Cl2", "space_group": "P6_3", "property": "an insulator's quasiparticle gap, as photoemission measures it", "method": {"name": "G₀W₀, starting from the crystal as relaxed in r²SCAN+rVV10", "program": "dft", "settings": {"start": "r²SCAN"}, "as_run": ["G₀W₀ from r²SCAN, by the DFT code, on the structure that r²SCAN+rVV10 relaxed in the DFT code, with the screening's full dependence on frequency and without spin–orbit coupling or phonons."], "by_quantity": ["band gap, least direct gap: G₀W₀ from r²SCAN"], "in_general": "One step of many-body perturbation theory corrects a starting functional's band edges for screened exchange and correlation. Excitons, phonons and spin–orbit coupling, which usually lower absorption edges, are left out. Started from r²SCAN it averaged 0.1 eV above 24 simple solids' measured gaps, and started from HSE06 0.3, scattering by 0.2. From r²SCAN, shallow filled d levels left gaps too narrow, by 1.4 eV in CuCl and 0.5 in ZnO, probably partly because our basis is incomplete. The DFT code calculates the quasiparticle levels. Our own scripts extrapolate them in plane waves and k-points, interpolate the corrections onto the crystal's denser bands, and for heavy atoms may estimate spin–orbit coupling from its effect in r²SCAN."}, "notes": ["G₀W₀ from r²SCAN, by the DFT code, on the structure that r²SCAN+rVV10 relaxed in the DFT code, with the screening's full dependence on frequency and without spin–orbit coupling or phonons."], "structure": {"cell": {"a": 9.787, "c": 12.058}, "sites": [["Ba", "2b", "1/3", "2/3", 0], ["Ba", "6c", 0.076, 0.3294, 0.6836], ["Ge", "6c", 0.1154, 0.4459, 0.3524], ["S", "6c", 0.0707, 0.7535, 0.9393], ["S", "6c", 0.0863, 0.4241, 0.1738], ["S", "6c", 0.1147, 0.6635, 0.4164], ["Cl", "2a", 0, 0, 0.2196], ["Cl", "2b", "1/3", "2/3", 0.7411]], "relaxed_in": "r²SCAN+rVV10", "starting_structure": "a measured one from the Crystallography Open Database"}, "values": {"band_gap_by_G₀W₀_from_r²SCAN_in_eV": 4.48, "least_direct_gap_by_G₀W₀_from_r²SCAN_in_eV": 4.53, "excess_of_the_least_direct_gap_over_the_band_gap_by_G₀W₀_from_r²SCAN_in_eV": 0.05}, "notes_on_the_results": {"notes": ["Band gap by G₀W₀: 4.48 eV, indirect, from M to Γ. The least direct gap is 4.53 eV, at Γ. Other k-points, in another valley or along a flat band, lie so near an edge in energy that whether the gap is direct is too close to tell. Taken at face value, the valence band is 0.02 eV lower at H than at M.", "In r²SCAN without rVV10, G₀W₀'s two edge states lie 3.07 eV apart. With bare exact exchange in place of r²SCAN's exchange and correlation they would lie 10.2 eV apart, so screening takes back 5.7 eV. The quasiparticles' weights Z are 0.77 at the top and 0.80 at the bottom.", "Convergence: 8 k-points, with the screening and the empty bands cut off at 100 eV, give an unconverged 4.50 eV. Extrapolating the mesh, from 4 and 8 points, changes that by 0.00 eV. Extrapolating the basis, by runs with harder PAW files and cutoffs of up to 260 eV on a coarser mesh, and by a remainder that is fitted to higher cutoffs in small cells, changes it by −0.03 eV. The numerical error is about ±0.05 eV, mostly from the basis.", "Spin–orbit coupling changes r²SCAN's gap by under 0.02 eV."], "on_the_method": {"caveats": ["The numerical error is about ±0.05 eV, mostly from the basis."], "uncertainty_of_the_calculation": {"band gap": "0.05 eV"}}}, "run_times": {"this_calculation": ["G₀W₀@r²SCAN quasiparticle energies with their ground state, 3 runs (36 atoms): from 21 s (1 k-point, 2,421 bands, 100 eV screening cutoff) to 69 s (4 k-points, 2,421 bands, 100 eV screening cutoff) on 16 vCPUs (AMD EPYC), summing to 2.4 min.", "G₀W₀@r²SCAN quasiparticle energies with their ground state, 3 runs (36 atoms): from 86 s (2×2×2 k-mesh, 2,421 bands, 100 eV screening cutoff) to 9.6 min (1 k-point, 9,672 bands, 260 eV screening cutoff) on 60 vCPUs, summing to 13 min.", "r²SCAN single point (36 atoms, 18 k-points): 22 s on 4 vCPUs (AMD EPYC).", "r²SCAN single point (36 atoms, 48 k-points): 14 s on 16 vCPUs (AMD EPYC).", "r²SCAN single point with band energies, 3 runs (36 atoms, 18 k-points): from 11 s (bands at 3 k-points) to 44 s (bands at 36 k-points) on 16 vCPUs (AMD EPYC), summing to 90 s.", "r²SCAN+SOC single point with band energies (36 atoms, 18 k-points, with a search for the band edges over many further k-points): 78 s on 16 vCPUs (AMD EPYC).", "Together these used 14 vCPU-hours."]}}